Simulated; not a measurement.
{"formula": "Ca4Bi2O", "space_group": "I4/mmm", "property": "point defect", "of": {"defect": "interstitial O"}, "method": {"name": "HSE06 supercell at one k-point, with the atoms held where r²SCAN+rVV10 left them after a search in PBEsol, and corrected for its size", "program": "VASP 6.6.1, with our DFT code for the band gap and the permittivities, and pydefect 0.10.1 for the correction", "known_error": "This sort of defect wasn't checked systematically, but donors' levels deeper than 0.1 eV were 0.3 eV from measured ones on average, and anion vacancies' 0.5 eV."}, "notes": ["Charges from 0 to −2 were calculated, in a supercell of 49 atoms whose images lie 10.5 Å apart. There, at one mean-value k-point, away from Γ, VASP relaxed nine defect structures with PBEsol, and then, with r²SCAN+rVV10, the best at each charge that the defect held. A relaxation stops, often at its first step in the second functional, once it is predicted to gain under 4 meV more in the first or 8 meV in the second, and that gain is counted. One that runs out of steps may have up to 50 meV left. The size correction (after Kumagai and Oba) uses a static permittivity of 18 to 44 by axis.", "Only its likeliest places were calculated, so a lower one may have been missed. Only the nearest neighbours are listed, so longer bonds may be left out.", "The remaining notes are on the crystal's structure and ground state.", "Without spin–orbit coupling, the gap in r²SCAN+rVV10 of a compound of Pb, Bi or Po can be far wider than the real one, as it is in PbTe and Bi₂Te₃.", "With spin–orbit coupling a gap in r²SCAN+rVV10 is usually too narrow, so it needn't be nearer the real one than the gap without."], "values": {"host_band_gap_eV": 1.43, "stable_charges": [0, -2], "further_charges_may_be_stable": true, "transition_levels": [{"charges": "0/-2", "above_valence_band_eV": 0.55, "below_conduction_band_eV": 0.88}]}, "structure": {"cell": {"a": 4.715, "c": 16.432}, "sites": [["Ca", "4c", 0, 0.5, 0], ["Ca", "4e", 0, 0, 0.1632], ["Bi", "4e", 0, 0, 0.3594], ["O", "2a", 0, 0, 0]], "relaxed_in": "r²SCAN+rVV10", "starting_structure": "a calculated one from the Materials Project"}, "ground_state": {"method": "r²SCAN+rVV10", "program": "our DFT code", "energy_above_hull_meV_per_atom": 0, "magnetic_order": "none"}, "notes_on_the_results": {"notes": ["VASP then ran HSE06 on three of the defect's structures and on the perfect cell, with the atoms held. Those are the states that were stable in r²SCAN or might become so, and the hybrid hasn't tested any other charge. The valence-band top is the perfect cell's highest level, moved by r²SCAN's step from its k-point to the true top, and the gap of 1.4 eV is HSE06's by our DFT code. These values leave out spin–orbit coupling, which narrows the ground state's gap by 0.52 eV.", "As the Fermi level rises through the gap, the defect's charge goes from 0 to −2. (0/−2) lies 0.55 eV above the valence-band top and 0.88 eV below the conduction-band bottom. It takes more than one electron at once (negative U), and there the charge −1 lies 0.51 eV higher by a hydrogen-like estimate. No positive state was found to be stable in the gap.", "Counting from the valence-band top, the study from r²SCAN+rVV10's energies, in the same gap, has (0/−2) at 0.50 eV.", "At a charge of −2, it has 4 Ca at 2.23 Å. At a charge of 0, it has 1 Bi at 2.17 Å and 3 Ca at 2.20 to 2.23 Å.", "No run was made at a positive charge, since the search stops where PBEsol shows no level of the defect's own for more holes, so such a state isn't ruled out."]}, "run_times": {"this_property": ["Our DFT code, r²SCAN single point, 2 runs (7 atoms): 5 s (75 k-points) and 6 s (243 k-points) on 4 vCPUs (AMD EPYC).", "Our DFT code, r²SCAN single point with band energies, 4 runs (7 atoms): from 5 s (75 k-points, bands at 12 k-points) to 8 s (75 k-points, bands at 39 k-points) on 4 vCPUs (AMD EPYC), summing to 25 s.", "Our DFT code, HSE06 single point with band energies (7 atoms, 147 k-points, bands at 3 k-points): 61 s on 16 vCPUs (AMD EPYC).", "Our DFT code, r²SCAN DFPT Γ-point phonons, permittivity and Born charges with their ground state (7 atoms, 147 k-points, 1,176-point k-mesh for the density and further k-points of its own for the field's response): 82 s on 16 vCPUs (AMD EPYC).", "Our DFT code, r²SCAN DFPT Γ-point phonons with their ground state (7 atoms, 512 k-points): 41 s on 16 vCPUs (AMD EPYC).", "pydefect, finite-size charge corrections, 8 runs: 2 to 4 s each on 4 vCPUs, summing to 21 s.", "Its runs, timed or not, include those on the perfect crystal, and the semilocal search for the defect's structures."]}}